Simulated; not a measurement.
{"formula": "YbS", "space_group": "Fm-3m", "property": "the optical frequencies, with the atoms that move in each", "method": {"name": "lattice dynamics at Γ, starting from the crystal as relaxed in OFR2", "program": "VASP 6.6.1", "run_in": "OFR2", "as_run": ["VASP calculated the vibrations at Γ from displacements in OFR2, for the relaxed crystal."], "in_general": "The harmonic frequencies at the zone centre of the primitive cell are calculated in the ground state's own method and magnetic order, for a metal or an insulator. They leave out the longitudinal shift, anharmonicity and the rest of the zone, so they can't show that a crystal is stable. Against 15 or more crystals' measurements, r²SCAN's and HSE06's highest frequency was typically 2 or 3% off, more if soft. Our DFT code gives the force constants, or VASP the forces on displaced atoms, from which our own scripts take them. The scripts impose the crystal's symmetry and the acoustic sum rule, and find the modes."}, "notes": ["VASP calculated the vibrations at Γ from displacements in OFR2, for the relaxed crystal."], "structure": {"cell": {"a": 5.493}, "sites": [["Yb", "4a", 0, 0, 0], ["S", "4b", 0.5, 0.5, 0.5]], "relaxed_in": "OFR2", "starting_structure": "a measured one from the Crystallography Open Database"}, "values": {"lowest_optical_vibration_at_Γ_in_cm⁻¹": 237, "highest_vibration_at_Γ_without_the_longitudinal_shift_in_cm⁻¹": 237}, "notes_on_the_results": {"notes": ["Optical vibrations at Γ in cm⁻¹: 237 (×3). Its kinetic energy is 84% S and 16% Yb.", "Each element's frequency in cm⁻¹, if one of its atoms moved in every primitive cell, all in step, with the other atoms held, as a root mean square over sites and directions: Yb 94 and S 218. That leaves out the forces between an atom and its own copies, the nearest 3.9 Å away, so an atom that moved alone could be far faster. The root mean square of all the frequencies at Γ, with the three acoustic ones as zero, is 168 cm⁻¹."]}, "run_times": {"this_calculation": ["VASP, OFR2 forces in one displaced cell for Γ phonons, 4 runs (2 atoms, 17×17×17 k-mesh): 1.7 to 2.2 min each on 16 vCPUs (AMD EPYC), summing to 7.8 min."]}}